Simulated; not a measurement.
{"formula": "Rb3Sc2NpTe6", "space_group": "C2/m", "property": "effective masses", "method": {"name": "r²SCAN+rVV10 without spin–orbit coupling or phonons, as the bare bands' conductivity masses, averaged over each edge's carriers at 300 K", "program": "The DFT code and BoltzTraP2 26.3.1", "known_error": "We have no test on magnets or on f bands, whose masses depend strongly on the functional."}, "notes": ["A carrier's mass is the harmonic mean over directions.", "The distance to the next band is the least at one k-point, among the states within 0.1 eV of the edge.", "The masses are averaged over magnetic domains.", "The moments are held in their order, which a real crystal may have lost at 300 K. Another order, even of nearly the same energy, can halve or double a heavy mass.", "In reality an actinide's 5f bands are much changed by spin–orbit coupling and by correlation, which are left out, so the figures for any edge that is made of them are only a rough guide.", "The remaining notes are on the crystal's structure and ground state.", "A partly filled 5f shell has several states in r²SCAN, and a calculation can end in one that is up to 0.1 eV per atom above the lowest, with another gap and another ranking of the magnetic orders.", "The ground state's moments on neptunium are the spins alone, without the orbital moments that spin–orbit coupling brings. The real moments on neptunium, and their order, may be quite different, or they may vanish.", "With moments on an open 5f shell, the gap in r²SCAN+rVV10 was typically one to two thirds of HSE06's in our tests, both without spin–orbit coupling, which may narrow them.", "With spin–orbit coupling a gap in r²SCAN+rVV10 is usually too narrow, so it needn't be nearer the real one than the gap without.", "r²SCAN+rVV10 can choose the wrong magnetic order, or give one to a crystal that really has none."], "caution": "Some of these results are doubtful; see the notes after them.", "structure": {"cell": {"a": 7.629, "b": 13.232, "c": 8.789, "beta": 106.93}, "sites": [["Rb", "2a", 0, 0, 0], ["Rb", "4g", 0, 0.3392, 0], ["Sc", "4h", 0, 0.1675, 0.5], ["Np", "2d", 0, 0.5, 0.5], ["Te", "4i", 0.2139, 0, 0.6944], ["Te", "8j", 0.241, 0.3245, 0.6969]], "relaxed_in": "r²SCAN+rVV10", "starting_structure": "a calculated one from the Alexandria database"}, "values": {"electron_mass_mₑ": 0.72, "electron_masses_by_direction_mₑ": {"along b": 0.6, "at 3° from a": 0.63, "at 3° from the normal to the ab plane": 1.1}, "electron_density_of_states_mass_mₑ": 1.7, "effective_density_of_conduction_states_at_300_K_per_cm3": 5.7e+19, "distance_to_the_next_conduction_band_of_its_spin_eV": 0.04, "hole_mass_mₑ": 1.2, "hole_masses_by_direction_mₑ": {"along b": 0.76, "along a": 0.95, "normal to the ab plane": 8.4}, "hole_density_of_states_mass_mₑ": 1.3, "effective_density_of_valence_states_at_300_K_per_cm3": 3.9e+19, "distance_to_the_next_valence_band_of_its_spin_eV": 0.18}, "ground_state": {"method": "r²SCAN+rVV10", "program": "dft", "energy_above_hull_meV_per_atom": 11, "magnetic_order": "antiferromagnetic"}, "notes_on_the_results": {"notes": ["The gap of these bands, 0.96 eV, is well under HSE06's, 1.62, so their edges may be other states than the real ones, or have other shapes.", "The magnetic cell is twice as large as the crystal's primitive cell. That folds the bands, so the next band can be the same one, brought from another wavevector.", "The remaining notes are on the crystal's structure and ground state.", "In its magnetic order, a distortion strains the crystal by up to 0.2%, which is averaged out in the structure that is given.", "The ground state's band edges weren't searched for again with spin–orbit coupling, so its gap with that may be too wide."]}, "run_times": {"this_property": ["r²SCAN+rVV10 single point with band energies, 6 runs (24 atoms, 60 k-points, spin-polarised): from 10 min (bands at 38 k-points) to 45 min (bands at 289 k-points) on 16 vCPUs (Intel Xeon), summing to 2.0 h.", "BoltzTraP2, band interpolation and Boltzmann transport (24 atoms, 20 bands, 754 irreducible k-points): 37 s on 4 vCPUs (AMD EPYC).", "Together these used 32 vCPU-hours."]}}